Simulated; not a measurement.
{"material": "amorphous SiO₂/largely crystalline HfO₂ with an oxide layer of 50% Ba and 50% La, at 3.6×10¹⁴ cations/cm²", "family": "thinner and thicker dipole layers between amorphous silica and largely crystalline hafnia", "design": {"dopant": "La", "codopant": "Ba", "share": 50, "cations": 4}, "added_cations_1e14_per_cm2": {"Ba": 1.81, "La": 1.81}, "method": "Learned potentials made this structure. NEP89 quenched the two films, and PET-MAD relaxed them, and then, with every mass set to 25 u, melted the middle of the stack at 5000 K, held it at 3200 K for 4.5 ps, cooled it to 1400 K in 9 ps and then to 100 K, and relaxed it. r²SCAN at 500 eV (PAW, Γ point, dipole correction) then relaxed it for up to 12 steps, towards 0.12 eV/Å. Atoms tagged 0 stayed where the potentials put them, and those tagged 2 moved as one body. The undoped stacks' and crystalline oxides' values were calculated beforehand in the DFT code, with the same PAW files. A threshold shift is the vacuum step of a blank, which is the same stack with a layer of HfO₂, less this stack's. The blank's layer has as many cations as this one. What HSE06 adds to the blank is taken from a blank with eight. No cell was tested for whether bonds still join the silica to the hafnia.", "check_against_measurements": "At this dose the method failed its check. With La, Al and Y, mean shifts from the blank were 0.165 V off, where predicting no shift gives 0.166, though the three came out in the measured order. From the stack with no layer, which wasn't the check's zero, they were 0.05 V off. The measured values were interpolated or scaled from other doses, and the other elements and quantities are unchecked at this one. No measured shift was compared for Ba. Measured with La alone, in other stacks: −55 mV for each 10¹⁴/cm² (Suarez-Segovia et al., IEEE Electron Device Letters), and −0.35 V from a cap of unknown dose (Sato et al., VLSI Symposium 2008).", "limits": "There is no silicon channel, gate metal or fixed charge, and the layer was put at the interface by hand. The potentials have no explicit long-range electrostatics. PET-MAD's energies favour large dipoles more than r²SCAN's do, so it probably exaggerates differences between layers. The slab's free faces can set its gap. The melt's height is fixed by an assumed volume for each oxide, which the added thickness mostly repeats.", "note": "This is one small glass. Its step scatters from glass to glass by 0.6 to 1.2 V, depending on the layer, so only the mean of many is a prediction. A state's shares are as the DFT code divides it among the atoms, and another division would give other shares.", "zero_of_the_shifts": "The blank only adds HfO₂ to HfO₂, which should shift nothing, yet its vacuum step lies 0.21 ± 0.05 V from that of the stack with no layer, for an unknown cause. So the zero of these shifts is unsure by about that much, and those from the blank were mostly more negative than the measured ones.", "threshold_shift_of_all_cells_V": {"mean": -0.642, "standard_error": 0.069, "cells": 128, "mean_from_the_stack_with_no_layer": -0.429}, "r2SCAN": {"vacuum_step_hafnia_less_silica_eV": -1.205, "slab_gap_eV": 3.686, "highest_filled_state_shares": {"O": 0.88, "Si": 0.0, "Hf": 0.02, "La": 0.06, "Ba": 0.04}, "lowest_empty_state_shares": {"O": 0.46, "Si": 0.0, "Hf": 0.54, "La": 0.0, "Ba": 0.0}, "threshold_shift_V": -1.27, "largest_force_left_eV_per_angstrom": 0.117, "dopants": {"Ba": {"effective_coordination_number": 5.51, "oxygen_bond_angstrom": 2.746, "share_of_its_oxygens_on_Si": 0.31, "share_of_its_oxygens_on_Hf": 0.85}, "La": {"effective_coordination_number": 4.76, "oxygen_bond_angstrom": 2.343, "share_of_its_oxygens_on_Si": 0.4, "share_of_its_oxygens_on_Hf": 0.7}}, "Si_O_Si_bridges": 45, "oxygens_on_one_Si": 6, "O_O_bonds": 0}, "structure_from_the_learned_potentials": {"cell_angstrom": [10.5, 10.5, 28.0], "elements": "O O O O O O Si Si Si O O O Si O Si Si Si Si O O O O O Si O O O Si O O Si O O O Si O O O Si O O Si O O O O O Si Si O Si O O O O O Si O O Si O Si O Si Si Si O O Si O O O O Hf Hf O Hf Hf O O Hf O O O Hf O O O O O O O Hf O Hf O O O O O Hf Hf O O O Hf Hf Hf O Hf O Hf O O O Hf O Hf O O O O O Hf O O O O O Hf O O Hf O Hf O O O Hf O O Hf Hf O O La O Ba O Ba La O O", "tags": "110011000000110100011000011101011011011011000001000010111000010101010111122221121222212121222121212221222112111121121212212111122212111111112212111111111", "positions_angstrom": [[1.213, 6.118, 11.803], [3.314, 4.99, 10.401], [2.245, 6.961, 5.931], [9.739, 0.756, 5.144], [10.469, 1.488, 10.523], [6.432, 10.326, 10.464], [4.377, 3.445, 6.712], [8.325, 4.834, 6.493], [2.793, 5.748, 6.859], [3.972, 4.904, 6.08], [1.731, 2.239, 8.782], [9.006, 8.667, 5.472], [3.671, 1.244, 11.267], [3.341, 0.326, 12.577], [6.05, 4.673, 8.72], [7.483, 0.396, 11.561], [5.438, 9.182, 6.548], [8.047, 7.608, 6.269], [8.058, 1.578, 6.915], [2.385, 2.218, 11.224], [3.5, 7.311, 10.801], [2.16, 9.079, 7.682], [0.265, 2.458, 6.721], [9.608, 6.411, 8.504], [4.755, 3.789, 8.272], [6.694, 3.895, 9.994], [2.046, 9.465, 14.465], [10.432, 10.44, 10.958], [3.973, 8.956, 5.873], [9.416, 4.988, 12.511], [6.451, 1.424, 6.793], [7.508, 2.052, 11.584], [5.318, 5.277, 14.846], [10.213, 9.863, 7.351], [10.362, 5.27, 11.275], [0.521, 3.996, 10.497], [1.187, 9.284, 5.274], [5.577, 6.105, 9.332], [4.649, 4.553, 13.569], [9.506, 5.06, 7.605], [9.549, 6.085, 10.087], [2.802, 6.009, 11.59], [5.422, 9.258, 8.192], [1.712, 4.614, 7.331], [3.032, 2.526, 6.598], [6.487, 8.022, 6.142], [5.645, 2.652, 6.081], [3.993, 6.288, 9.6], [9.346, 2.083, 6.055], [3.34, 6.514, 8.172], [2.411, 8.58, 6.146], [6.914, 4.845, 7.339], [6.458, 7.754, 13.889], [8.411, 7.38, 7.878], [0.557, 9.482, 9.814], [8.869, 10.162, 11.156], [1.146, 2.544, 10.257], [0.404, 7.352, 8.275], [8.251, 6.157, 5.556], [1.647, 2.975, 7.353], [6.047, 0.08, 5.989], [1.904, 0.182, 13.399], [5.942, 1.275, 8.326], [6.289, 3.1, 11.354], [10.173, 9.781, 5.73], [5.41, 0.025, 9.234], [8.738, 3.546, 5.571], [3.96, 0.338, 9.932], [0.667, 8.96, 8.295], [5.958, 4.224, 12.552], [0.754, 10.207, 12.33], [4.952, 2.216, 11.36], [9.123, 0.002, 15.475], [2.112, 4.368, 21.323], [9.109, 4.361, 21.33], [0.36, 0.226, 21.032], [0.365, 6.951, 22.425], [7.497, 7.789, 18.686], [7.197, 0.49, 17.843], [7.363, 5.477, 21.045], [7.573, 9.291, 14.545], [7.363, 0.228, 21.039], [5.614, 5.807, 22.856], [0.344, 2.948, 20.841], [3.861, 1.698, 22.425], [9.124, 6.625, 19.051], [2.11, 0.558, 22.842], [6.205, 2.789, 16.427], [5.609, 2.996, 22.809], [2.144, 6.838, 19.022], [2.12, 8.251, 22.788], [3.879, 8.2, 20.836], [0.356, 1.699, 22.424], [3.781, 6.208, 17.028], [3.87, 6.953, 22.424], [3.644, 8.825, 17.364], [9.116, 8.248, 22.802], [3.634, 5.718, 12.956], [2.116, 5.811, 22.848], [2.104, 2.998, 22.791], [5.615, 9.613, 21.32], [0.25, 7.685, 18.71], [9.112, 0.553, 22.849], [3.864, 0.228, 21.03], [5.62, 8.249, 22.799], [8.96, 10.35, 17.481], [5.645, 0.927, 16.733], [5.615, 4.362, 21.332], [1.979, 0.209, 19.282], [3.986, 2.916, 18.75], [0.613, 6.602, 16.965], [5.85, 4.768, 16.807], [5.606, 0.553, 22.847], [9.017, 7.866, 14.09], [1.671, 1.843, 17.263], [7.359, 1.699, 22.432], [4.334, 1.035, 18.3], [9.111, 9.612, 21.322], [5.469, 4.12, 19.03], [9.118, 5.806, 22.854], [3.869, 2.949, 20.843], [5.693, 8.829, 19.213], [3.867, 5.475, 21.04], [2.559, 10.453, 17.34], [3.636, 0.903, 15.859], [8.252, 8.439, 16.938], [0.668, 9.368, 17.376], [9.102, 2.996, 22.807], [7.357, 2.946, 20.846], [2.113, 9.617, 21.316], [9.201, 9.273, 19.237], [0.361, 5.474, 21.039], [4.223, 7.505, 18.667], [2.05, 3.814, 19.1], [0.843, 1.863, 19.078], [1.293, 4.142, 15.913], [7.68, 5.012, 16.062], [5.983, 9.864, 15.581], [2.588, 2.632, 15.412], [6.047, 6.535, 18.057], [0.359, 8.198, 20.839], [7.367, 6.953, 22.431], [2.093, 5.278, 17.411], [7.369, 8.197, 20.841], [1.428, 1.534, 14.169], [0.245, 8.246, 15.283], [7.154, 10.485, 13.057], [4.257, 8.015, 14.846], [9.668, 1.696, 18.184], [9.311, 2.966, 15.734], [7.701, 5.929, 13.856], [3.793, 3.281, 13.956], [3.716, 3.709, 16.93]]}, "structure_after_r2SCAN": {"cell_angstrom": [10.5, 10.5, 28.0], "elements": "O O O O O O Si Si Si O O O Si O Si Si Si Si O O O O O Si O O O Si O O Si O O O Si O O O Si O O Si O O O O O Si Si O Si O O O O O Si O O Si O Si O Si Si Si O O Si O O O O Hf Hf O Hf Hf O O Hf O O O Hf O O O O O O O Hf O Hf O O O O O Hf Hf O O O Hf Hf Hf O Hf O Hf O O O Hf O Hf O O O O O Hf O O O O O Hf O O Hf O Hf O O O Hf O O Hf Hf O O La O Ba O Ba La O O", "tags": "110011000000110100011000011101011011011011000001000010111000010101010111122221121222212121222121212221222112111121121212212111122212111111112212111111111", "positions_angstrom": [[1.266, 6.058, 11.814], [3.35, 4.96, 10.359], [2.245, 6.961, 5.931], [9.739, 0.756, 5.144], [10.67, 1.412, 10.721], [6.623, 10.287, 10.354], [4.377, 3.445, 6.712], [8.325, 4.834, 6.493], [2.793, 5.748, 6.859], [3.972, 4.904, 6.08], [1.731, 2.239, 8.782], [9.006, 8.667, 5.472], [3.8, 1.188, 11.28], [3.466, 0.252, 12.569], [6.05, 4.673, 8.72], [7.587, 0.394, 11.511], [5.438, 9.182, 6.548], [8.047, 7.608, 6.269], [8.058, 1.578, 6.915], [2.575, 2.23, 11.195], [3.518, 7.278, 10.812], [2.16, 9.079, 7.682], [0.265, 2.458, 6.721], [9.608, 6.411, 8.504], [4.755, 3.789, 8.272], [6.78, 3.846, 9.894], [2.305, 9.375, 14.571], [10.574, 10.346, 11.07], [3.973, 8.956, 5.873], [9.543, 4.753, 12.455], [6.451, 1.424, 6.793], [7.689, 2.04, 11.449], [5.529, 5.16, 14.678], [10.213, 9.863, 7.351], [10.446, 5.188, 11.233], [0.637, 3.955, 10.441], [1.187, 9.284, 5.274], [5.596, 6.098, 9.347], [4.793, 4.463, 13.438], [9.506, 5.06, 7.605], [9.608, 6.039, 10.086], [2.852, 5.946, 11.572], [5.422, 9.258, 8.192], [1.712, 4.614, 7.331], [3.032, 2.526, 6.598], [6.487, 8.022, 6.142], [5.645, 2.652, 6.081], [4.009, 6.284, 9.589], [9.346, 2.083, 6.055], [3.34, 6.514, 8.172], [2.411, 8.58, 6.146], [6.914, 4.845, 7.339], [6.653, 7.659, 13.454], [8.411, 7.38, 7.878], [0.585, 9.456, 9.822], [9.005, 10.112, 11.325], [1.272, 2.498, 10.297], [0.404, 7.352, 8.275], [8.251, 6.157, 5.556], [1.647, 2.975, 7.353], [6.047, 0.08, 5.989], [2.08, 0.043, 13.447], [5.942, 1.275, 8.326], [6.423, 3.032, 11.246], [10.173, 9.781, 5.73], [5.485, 0.002, 9.233], [8.738, 3.546, 5.571], [4.051, 0.247, 9.966], [0.667, 8.96, 8.295], [6.067, 4.187, 12.38], [0.94, 9.974, 12.398], [5.137, 2.083, 11.311], [9.41, -0.304, 15.139], [2.562, 4.06, 21.056], [9.559, 4.054, 21.062], [0.81, -0.081, 20.764], [0.815, 6.644, 22.157], [7.944, 7.475, 18.456], [7.679, 0.413, 17.503], [7.813, 5.169, 20.777], [7.806, 9.139, 14.181], [7.813, -0.08, 20.771], [6.064, 5.5, 22.588], [0.794, 2.64, 20.573], [4.311, 1.391, 22.157], [9.602, 6.352, 18.798], [2.56, 0.251, 22.574], [6.521, 2.577, 16.094], [6.058, 2.688, 22.541], [2.556, 6.611, 18.787], [2.57, 7.944, 22.52], [4.329, 7.893, 20.568], [0.806, 1.392, 22.156], [4.235, 5.96, 16.868], [4.32, 6.646, 22.156], [4.051, 8.586, 17.108], [9.566, 7.941, 22.534], [3.712, 5.626, 12.913], [2.566, 5.504, 22.58], [2.553, 2.69, 22.523], [6.065, 9.305, 21.052], [0.673, 7.483, 18.438], [9.562, 0.246, 22.582], [4.314, -0.08, 20.762], [6.07, 7.942, 22.532], [9.348, 10.06, 17.153], [6.039, 0.696, 16.463], [6.064, 4.055, 21.064], [2.363, -0.339, 18.957], [4.342, 2.593, 18.481], [1.06, 6.396, 16.705], [6.133, 4.546, 16.645], [6.056, 0.245, 22.579], [9.208, 7.656, 13.788], [2.342, 1.596, 17.246], [7.809, 1.392, 22.164], [4.79, 0.75, 18.021], [9.561, 9.305, 21.054], [5.86, 3.788, 18.732], [9.568, 5.498, 22.586], [4.319, 2.641, 20.575], [6.158, 8.611, 18.946], [4.317, 5.168, 20.772], [2.873, 10.099, 16.902], [4.021, 0.691, 15.545], [8.712, 8.12, 16.716], [0.972, 9.118, 17.021], [9.552, 2.689, 22.539], [7.807, 2.638, 20.578], [2.563, 9.309, 21.048], [9.616, 9.033, 18.971], [0.811, 5.166, 20.771], [4.662, 7.3, 18.447], [2.496, 3.607, 18.913], [1.295, 1.418, 18.901], [1.587, 3.849, 15.88], [7.938, 4.876, 15.842], [6.374, 9.495, 15.469], [2.934, 2.446, 15.297], [6.451, 6.254, 17.942], [0.809, 7.891, 20.571], [7.817, 6.645, 22.163], [2.506, 5.063, 17.272], [7.819, 7.89, 20.573], [1.58, 1.391, 14.187], [0.445, 7.921, 15.004], [7.108, 10.556, 12.989], [4.548, 7.833, 14.611], [10.227, 1.332, 17.875], [9.548, 2.812, 15.596], [7.833, 5.766, 13.67], [3.968, 3.158, 13.752], [4.093, 3.523, 16.699]]}, "run_times": ["melt and quench of 2 cells with the learned potential PET-MAD, 64 runs (153 atoms): 1,863 to 4,908 s each on 4 vCPUs (AMD EPYC, Intel Xeon).", "r²SCAN relaxation, 128 runs (153 atoms): 119 to 816 s each on 16 vCPUs (AMD EPYC, Intel Xeon).", "HSE06 single point, 4 runs (153 atoms): 329 to 444 s each on 16 vCPUs (AMD EPYC)."]}